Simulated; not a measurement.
{"formula": "Mn2P2O7", "space_group": "C2/m", "property": "phonon spectrum", "method": {"name": "harmonic phonons by finite displacements in r²SCAN+U", "program": "Our DFT code for the forces and phonopy 4.13 for the interpolation, with our own scripts for the force constants and sums", "known_error": "In our tests of r²SCAN, 11 of 136 crystals with a measured structure had an imaginary mode, and in 7 crystals whose lowest mode was at 20i to 73i cm⁻¹, VASP's lay within 9 cm⁻¹ of it."}, "notes": ["The force constants are from frozen waves at 6 distinct wavevectors, on a superlattice that is at least 9 Å across.", "The LO–TO splitting is from Born charges and ε∞ found by perturbation theory in our DFT code with PBEsol+U, on the crystal as relaxed in PBEsol+U, with a U of 3.9 eV on Mn, so the longitudinal modes and the highest frequency are less sure than the rest.", "The optical frequencies at Γ are without the shift of the longitudinal modes.", "The zone's boundary is listed only where a wave doubles the cell.", "The dispersion's lines are in the reciprocal axes of the conventional cell, and run from Γ up to the wave that doubles the primitive cell. A point with * is interpolated, which is least sure for the lowest branches, and can make a real mode imaginary. At ζ = 0 the longitudinal modes have their shift for that direction. On a superlattice under 10 Å across, a low mode with * can be off by half or more, as one was in our test of HfVGe.", "A negative frequency is an imaginary one.", "Wavevectors q are in the reciprocal axes of the conventional cell. After ≡ comes the shortest equivalent one.", "The remaining notes are on the crystal's structure and ground state.", "In our tests on oxides of divalent Mn or Ni, the gap in r²SCAN with a U was mostly too narrow, by up to 1.8 eV.", "r²SCAN+U can choose the wrong magnetic order, or give one to a crystal that really has none."], "caution": "Some of these results are doubtful; see the notes after them.", "values": {"has_imaginary_modes": true, "most_imaginary_frequency_cm-1": -32, "most_imaginary_at": "q = (1, 0, 1/2) ≡ (0, 1, 1/2)", "highest_frequency_cm-1": 1216, "optical_frequencies_at_gamma_cm-1": [92, 120, 123, 153, 169, 173, 198, 199, 251, 280, 299, 329, 368, 377, 394, 413, 475, 511, 515, 523, 548, 555, 706, 930, 1037, 1061, 1072, 1090, 1097, 1103], "highest_longitudinal_frequency_at_gamma_cm-1": 1207, "frequencies_at_zone_boundary_cm-1": {"q = (1, 0, 1/2) ≡ (0, 1, 1/2)": [-32, 95, 104, 116, 129, 132, 157, 165, 176, 179, 202, 264, 283, 306, 321, 354, 382, 394, 399, 427, 515, 518, 540, 550, 570, 715, 940, 1032, 1074, 1092, 1095, 1125, 1128], "q = (1/2, 1/2, 1/2)": [37, 85, 112, 120, 132, 159, 160, 176, 200, 217, 223, 246, 256, 290, 325, 326, 378, 403, 410, 417, 513, 546, 552, 559, 576, 698, 942, 1030, 1066, 1086, 1105, 1120, 1154], "q = (1/2, 1/2, 0)": [60, 86, 102, 120, 123, 142, 179, 179, 183, 221, 229, 229, 247, 287, 312, 344, 395, 408, 432, 440, 513, 514, 551, 570, 592, 699, 952, 1034, 1073, 1088, 1095, 1110, 1170], "q = (0, 0, 1/2)": [71, 109, 120, 122, 144, 145, 149, 201, 207, 226, 231, 236, 244, 252, 305, 363, 386, 392, 413, 444, 513, 521, 546, 555, 557, 709, 952, 1026, 1072, 1074, 1078, 1096, 1216], "q = (1, 0, 0) ≡ (0, 1, 0)": [85, 100, 104, 117, 139, 160, 165, 171, 197, 217, 227, 244, 258, 267, 299, 379, 392, 403, 421, 442, 508, 514, 524, 533, 586, 717, 949, 1033, 1054, 1066, 1109, 1114, 1174]}, "dispersion_cm-1": {"(ζ, 0, 0)": {"ζ = 0": [0, 0, 0, 92, 120, 125, 169, 173, 181, 198, 199, 274, 280, 299, 329, 368, 377, 394, 418, 475, 512, 523, 548, 555, 609, 706, 966, 1037, 1061, 1090, 1094, 1097, 1176], "ζ = 1/2*": [63, 90, 95, 116, 128, 162, 164, 174, 179, 200, 211, 237, 280, 283, 311, 350, 395, 400, 436, 440, 511, 515, 546, 574, 592, 707, 964, 1033, 1059, 1083, 1093, 1133, 1160], "ζ = 1": [85, 100, 104, 117, 139, 160, 165, 171, 197, 217, 227, 244, 258, 267, 299, 379, 392, 403, 421, 442, 508, 514, 524, 533, 586, 717, 949, 1033, 1054, 1066, 1109, 1114, 1174]}, "(0, ζ, 0)": {"ζ = 0": [0, 0, 0, 100, 120, 123, 153, 169, 173, 199, 209, 251, 280, 329, 354, 368, 377, 394, 413, 477, 511, 515, 523, 548, 574, 706, 930, 1037, 1072, 1090, 1097, 1103, 1176], "ζ = 1/2*": [40, 78, 78, 121, 126, 147, 160, 169, 181, 202, 232, 235, 257, 302, 336, 371, 388, 393, 417, 462, 508, 518, 520, 541, 580, 711, 938, 1035, 1069, 1074, 1098, 1112, 1176], "ζ = 1": [85, 100, 104, 117, 139, 160, 165, 171, 197, 217, 227, 244, 258, 267, 299, 379, 392, 403, 421, 442, 508, 514, 524, 533, 586, 717, 949, 1033, 1054, 1066, 1109, 1114, 1174]}, "(0, 0, ζ)": {"ζ = 0": [0, 0, 0, 92, 120, 124, 169, 173, 173, 198, 199, 280, 299, 322, 329, 368, 377, 394, 413, 475, 514, 523, 524, 548, 555, 706, 934, 1037, 1061, 1090, 1094, 1097, 1207], "ζ = 1/4*": [68, 69, 88, 108, 124, 136, 162, 166, 192, 197, 217, 264, 270, 303, 324, 370, 384, 387, 405, 465, 512, 522, 537, 549, 558, 708, 943, 1031, 1065, 1081, 1090, 1096, 1212], "ζ = 1/2": [71, 109, 120, 122, 144, 145, 149, 201, 207, 226, 231, 236, 244, 252, 305, 363, 386, 392, 413, 444, 513, 521, 546, 555, 557, 709, 952, 1026, 1072, 1074, 1078, 1096, 1216]}}, "density_of_states": {"bin_width_cm-1": 100, "percent_of_modes": [7, 21, 14, 12, 7, 15, 1, 2, 0, 3, 11, 7, 0], "percent_imaginary": 0.1}, "mean_frequency_cm-1": null, "zero_point_energy_meV_per_atom": null, "vibrational_entropy_J_per_K_mol_atoms": null, "isochoric_heat_capacity_J_per_K_mol_atoms": null}, "structure": {"cell": {"a": 6.646, "b": 8.598, "c": 4.55, "beta": 102.63}, "sites": [["Mn", "4g", 0, 0.3086, 0], ["P", "4i", 0.2167, 0, 0.4089], ["O", "2c", 0, 0, 0.5], ["O", "4i", 0.3733, 0, 0.7078], ["O", "8j", 0.226, 0.1472, 0.2257]], "relaxed_in": "r²SCAN+U (U = 1.7 eV on Mn)", "starting_structure": "a calculated one from the Materials Project"}, "ground_state": {"method": "r²SCAN+U", "program": "our DFT code", "energy_above_hull_meV_per_atom": 0, "magnetic_order": "antiferromagnetic"}, "notes_on_the_results": {"notes": ["There are imaginary modes at 1 of the 6 wavevectors that were calculated. The lowest calculated mode is 32i cm⁻¹ at q = (1, 0, 1/2) ≡ (0, 1, 1/2). It has 79% of its kinetic energy on O and 12% on Mn. O moves furthest. So the crystal would distort at 0 K, unless zero-point motion prevents it. Heat can make such a structure stable, which harmonic phonons can't show.", "The sums over the modes don't count as values, since they need every mode to be real. With every imaginary mode taken as a real one of the same size, the sums over the zone give a mean frequency of 473 cm⁻¹, a zero-point energy of 88.0 meV per atom, and at 298 K an entropy of 17.8 and a heat capacity of 16.7 J/(K·mol of atoms). The lowest gap in the spectrum runs from 477 to 504 cm⁻¹.", "The forces are those of its calculated antiferromagnetic order at 0 K."]}, "run_times": {"this_property": ["Our DFT code, r²SCAN+U single point, 90 runs (spin-polarised): from 9 s (22 atoms, 48 k-points) to 37 s (44 atoms, 24 k-points) on 16 vCPUs (AMD EPYC), summing to 28 min.", "Our DFT code, PBEsol+U single point (22 atoms, 40 k-points, spin-polarised): 10 s on 4 vCPUs (Intel Xeon).", "Our DFT code, PBEsol+U single point (22 atoms, 144 k-points, spin-polarised): 7 s on 16 vCPUs (AMD EPYC).", "Our DFT code, PBEsol+U relaxation (22 atoms, 40 k-points, spin-polarised, 6 steps): 6 s on 16 vCPUs (AMD EPYC).", "Our DFT code, PBEsol+U single point with band energies, 3 runs (22 atoms, 144 k-points, spin-polarised): from 10 s (bands at 47 k-points) to 23 s (bands at 10 k-points) on 16 vCPUs, summing to 47 s.", "Our DFT code, PBEsol+U DFPT permittivity and Born charges with their ground state (22 atoms, 40 k-points, spin-polarised): 3.1 min on 16 vCPUs (AMD EPYC).", "phonopy, phonon spectrum and thermal properties from given force constants (11 atoms): 3 s on 4 vCPUs (AMD EPYC).", "phonopy, phonon density of states from given force constants (11 atoms): 2 s on 4 vCPUs (AMD EPYC).", "phonopy, phonon dispersion from given force constants (11 atoms): 2 s on 4 vCPUs (AMD EPYC).", "Together these used 8.6 vCPU-hours."]}}